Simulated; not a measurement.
{"formula": "Co6OF11", "space_group": "Amm2", "property": "refractive index and optical absorption", "method": {"name": "r²SCAN+U by independent particles, moved to HSE06's gap, without excitons, local fields, phonons or spin–orbit coupling", "program": "dft", "known_error": "We have no test on magnets, and in our tests on 54 other crystals with direct gaps over 1.2 eV, it missed the refractive index measured below the gap by 3% on average."}, "notes": ["In a magnet one shift for all transitions is crude, and those within an ion's own shell, which colour many such crystals, are missing.", "The onsets share the error of HSE06's gap. In our tests on 44 magnetic insulators of 3d metals, HSE06 missed the measured gap, mostly an edge of absorption, by 0.7 eV on average, and was usually too wide.", "The remaining notes are on the crystal's structure and ground state.", "In our tests on five chlorides and bromides, the gap in r²SCAN with a U was up to 1.5 eV too narrow. We have tested no fluoride, whose gap may be several eV too narrow.", "r²SCAN+U can choose the wrong magnetic order, or give one to a crystal that really has none."], "structure": {"cell": {"a": 9.497, "b": 6.663, "c": 6.523}, "sites": [["Co", "2a", 0, 0, 0], ["Co", "2b", 0.5, 0, 0.4626], ["Co", "4c", 0.1595, 0, 0.4617], ["Co", "4c", 0.3322, 0, 0.9621], ["O", "2a", 0, 0, 0.2672], ["F", "2a", 0, 0, 0.6871], ["F", "4c", 0.3296, 0, 0.6565], ["F", "4c", 0.3316, 0, 0.2675], ["F", "4e", 0.5, 0.196, 0.9612], ["F", "8f", 0.1632, 0.1947, 0.967]], "relaxed_in": "r²SCAN+U (U = 2.3 eV on Co)", "starting_structure": "a calculated one from the Materials Project"}, "values": {"refractive_index_at_long_wavelengths": 1.68, "electronic_permittivity": 2.81, "refractive_index_at_589_nm": 1.74, "refractive_index_at_589_nm_by_polarisation": {"along a": 1.67, "along b": 1.59, "along c": 1.95}, "birefringence_at_long_wavelengths": 0.243, "birefringence_at_589_nm": 0.353, "abbe_number": 9.6, "onset_of_direct_absorption_at_1_per_μm_eV": 2.91, "onset_above_band_gap_eV": 0.25, "onset_of_direct_absorption_at_10_per_μm_eV": 2.95, "direct_absorption_at_589_nm_per_μm": 0, "efficiency_of_an_ideal_solar_cell_0.5_μm_thick_by_direct_absorption_percent": 4.9}, "ground_state": {"method": "r²SCAN+U", "program": "dft", "energy_above_hull_meV_per_atom": 23, "magnetic_order": "ferrimagnetic", "kind_of_order_is_decided_in_this_method": false}, "notes_on_the_results": {"notes": ["Every transition is moved up by 1.18 eV, which makes the least direct gap 2.91 eV, as in HSE06. The band gap in HSE06 is 2.66 eV, and without phonons nothing is absorbed between the two.", "The transition across r²SCAN+U's least direct gap, at Γ, is weak: its Kane energy 2|p|²/m is 0.02 eV, as a mean over polarisations (0.00 along a, 0.00 along b and 0.07 along c). No transition at that point up to 3.0 eV higher has a mean Kane energy of 1 eV. But absorption is strong just above that gap, so the transition across the least direct gap doesn't describe the edge.", "The polarisations' onsets lie close together: their spread, from where one reaches 1 per μm to where all do, is 0.03 eV.", "Up to 10 eV, the mean ε₂, smoothed, has 6 peaks, of which the lowest in energy and the most prominent are 0.78 at 3.0 eV, 1.4 at 3.4 eV, 2.1 at 4.1 eV and 0.99 at 5.0 eV.", "Sunlight (AM1.5G) offers 4.4 mA/cm² above the band gap of 2.66 eV, of which a film 500 nm thick on a mirror, with no reflection at its front, absorbs 2.3 by direct transitions. With only the radiative loss of a perfect absorber with that gap, a film's efficiency would be 4.9%."]}, "run_times": {"this_property": ["HSE06 single point with band energies (18 atoms, 75 k-points, bands at 7 k-points, spin-polarised): 1.9 min on 16 vCPUs (AMD EPYC).", "r²SCAN+U single point with independent-particle optics, 2 runs (18 atoms, 196 k-points, spin-polarised): 1.7 min (1 k-point for the optics, 55 empty bands) and 13 min (78 empty bands) on 16 vCPUs (AMD EPYC).", "Together these used 4.6 vCPU-hours."]}}